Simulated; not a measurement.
{"formula": "SrCaNi(PO4)2", "space_group": "P-1", "property": "surface energy and band edges", "of": {"face": "(0 1 0)", "termination": "O (out of SrO), with PO (out of CaPO2) at 1.42 Å, O at 1.62 Å, CaO (out of CaPO2) at 2.42 Å, O at 3.38 Å, Sr (out of SrO) at 3.83 Å and Ni at 4.11 Å beneath it as cut"}, "method": {"name": "r²SCAN+U (U = 2.4 eV on Ni) on a slab", "program": "dft"}, "notes": ["The cut isn't flat, but goes round some atoms.", "The cut breaks 11.7 Sr–O (2.57 Å), 3.9 Ca–O (2.42 Å) and 3.9 Ni–O (2.00 Å) bonds per nm², for the two new faces together.", "With a U, the d or f electrons at a face may have several states, and no other was sought.", "The slab is bare and stoichiometric. A learned potential (PET-OMat) chose its cut and starting positions, from which r²SCAN+U relaxed it, with its middle held.", "The remaining notes are on the crystal's structure and ground state.", "In our tests on oxides of divalent Mn or Ni, the gap in r²SCAN with a U was mostly too narrow, by up to 1.8 eV.", "r²SCAN+U can choose the wrong magnetic order, or give one to a crystal that really has none."], "caution": "Some of these results are doubtful; see the notes after them.", "values": {"surface_energy_J_per_m2": null, "ionisation_energy_eV": null, "electron_affinity_eV": null}, "structure": {"cell": {"a": 5.627, "b": 6.855, "c": 9.312, "alpha": 109.12, "beta": 101.34, "gamma": 98.41}, "sites": [["Sr", "2i", 0.23, 0.1931, 0.4343], ["Ca", "2i", 0.5139, 0.4238, 0.164], ["Ni", "2i", 0.1425, 0.852, 0.0585], ["P", "2i", 0.1134, 0.5827, 0.2746], ["P", "2i", 0.3434, 0.0339, 0.7998], ["O", "2i", 0.0838, 0.4095, 0.1109], ["O", "2i", 0.1094, 0.4578, 0.6596], ["O", "2i", 0.1335, 0.9666, 0.8737], ["O", "2i", 0.1452, 0.7997, 0.2578], ["O", "2i", 0.2353, 0.0048, 0.6301], ["O", "2i", 0.3541, 0.5664, 0.3797], ["O", "2i", 0.4557, 0.0999, 0.1906], ["O", "2i", 0.4887, 0.2646, 0.905]], "relaxed_in": "r²SCAN+U (U = 2.4 eV on Ni)", "starting_structure": "a calculated one from the Materials Project", "slab": {"atoms": 156, "thickness_A": 18.9, "surface_cell": {"a": 9.31, "b": 11.25, "gamma": 101.3}}}, "ground_state": {"method": "r²SCAN+U", "program": "dft", "energy_above_hull_meV_per_atom": 22, "magnetic_order": "antiferromagnetic"}, "notes_on_the_results": {"notes": ["More than 3.5 Å below the face, neighbouring atoms move 0.6 Å against each other as the slab relaxes, so it may no longer be a piece of this crystal. So its figures are unreliable, and none is given as a value."], "on_the_method": {"known_error": "None applies, since it gives no value."}}, "run_times": {"this_property": ["The learned potential PET-OMat, first guess at the structure, which DFT may not use (52 atoms): 14 s on 4 vCPUs (AMD EPYC).", "The learned potential PET-OMat, screening and relaxations of candidate slabs, 6 runs: from 7 s (at most 96 atoms) to 18 min (at most 200 atoms, 12 faces) on 16 vCPUs (AMD EPYC), summing to 25 min.", "r²SCAN+U relaxation in a fixed cell, 6 runs (4 k-points, spin-polarised, cell with vacuum): from 70 s (104 atoms, 5 steps) to 9.6 min (156 atoms, 8 steps) on 16 vCPUs, summing to 29 min.", "r²SCAN+U single point, 11 runs (spin-polarised): from 30 s (52 atoms, 24 k-points) to 5.4 min (156 atoms, 6 k-points, cell with vacuum) on 16 vCPUs (Intel Xeon), summing to 26 min.", "r²SCAN+U single point with band energies, 5 runs (spin-polarised): from 25 s (52 atoms, 12 k-points, bands at 1 k-point) to 9.4 min (156 atoms, 6 k-points, bands at 14 k-points, cell with vacuum) on 16 vCPUs, summing to 27 min.", "HSE06 single point with band energies (52 atoms, 12 k-points, bands at 2 k-points, spin-polarised): 2.6 min on 32 vCPUs (Intel Xeon).", "HSE06 single point, 2 runs (104 atoms, 4 k-points, spin-polarised, cell with vacuum): 12 to 17 min each on 16 vCPUs (Intel Xeon).", "Together these used 38 vCPU-hours.", "These runs were for 3 cuts of its faces together."]}}